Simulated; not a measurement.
{"step": "a step that breaks Hf32–H262 and forms Hf27–H262 and Hf32–H263, which the search gave in place of the O vacancy + H₂ → 2 H on its cations", "site": "a vacancy of O", "place": "5.8 Å into the orthorhombic HfO₂ from interface 1, orthorhombic HfO₂(100) under amorphous SiO₂", "stack": "orthorhombic HfO₂(100) on amorphous SiO₂", "model": "The clean cell has 261 atoms and is 11.3 × 11.3 Å in the plane. It repeats 13 Å of orthorhombic HfO₂ and 13 Å of amorphous SiO₂, with no vacuum. The periodic stack has 13 Å of orthorhombic HfO₂(100), at its own lattice, and 13 Å of amorphous SiO₂, with two abrupt interfaces and no hydrogen. The crystal's longest axis is normal to the interfaces, so it is polarised along them, and not across them. The glass was melted and quenched between the crystal's faces, with springs to keep the crystal whole, on the learned potential NEP89, and then annealed on the learned potential PET-MAD, while a restraint kept the layers from polarising along the normal. This one was chosen from 8 that r²SCAN relaxed, by their energies, gaps, built-in fields and odd coordinations. r²SCAN aged it by keeping whichever of 210 local disturbances lowered it, and relaxed its atoms and its period. It is one model of many possible local structures.", "method": "Plane-wave PAW DFT in our DFT code, with waves that fade out about a cutoff of 510 eV and end at 561, the one k-point (¼, ¼, ¼) and 0.01 eV of Gaussian smearing. A model of springs sketched routes for this step, with its possible partners and the sides from which they meet. PET-MAD and another learned potential followed those, and proposed 1 route. The meta-GGA r²SCAN took a single point at each one's top, and relaxed the ends of each, with all atoms free in a fixed lattice. It ran a climbing-image nudged elastic band of five inner images on 1 of them. The screened hybrid HSE06 then relaxed that route's ends and band again. The values in the double range-separated hybrid HISS are single points on HSE06's structures. The values in r²SCAN+rVV10 and the GGA RPBE are single points on r²SCAN's structures. The periodic images of each stage's fitted dipole are removed by this study's own model of layered dielectrics. Every functional's start, top and end were solved with a search for lower electronic states. This is one step at one site of one model, and another mechanism can be lower. The energies have no vibrations, tunnelling or temperature.", "known_errors": "Against 10 measured activation energies of H₂'s reaction with dangling bonds and of the H's loss, with zero-point terms, HSE06 was 0.35 eV off on average (16% of their size). That missed our marks, but beat predicting no change between like cases. The others' mean misses were: HISS 0.36 eV (17%), r²SCAN 0.39 eV (18%). At the Si and Ge of a channel, its barriers counted from H₂ in the gas were on average 0.33 eV too low (21%), and its energies to free an H atom 0.48 eV too high (18%). Some of the measured barriers count from H₂ dissolved in the oxide, which could move that first error by 0.1 eV (6%) either way. Those are all in Si, SiGe, SiC or SiO₂, and no other material's, passivant's or step's energy was checked. In 162 cases drawn at random, a wider search from another seed found a top over 0.1 eV lower in r²SCAN for 11, by up to 1.05 eV (65% of its barrier). In 124 cases, VASP's r²SCAN barrier on the same structures differed by 0.01 eV on average (0.9%). A site alone was relaxed once from the clean stack's structure, with no search for lower forms. ", "notes": ["The path was begun for the named step, so a more direct one between these ends can be much lower.", "In HSE06 and r²SCAN the step between the relaxed ends differs from its name, as H262–H263 is parted at both ends.", "In HSE06 and r²SCAN the start reacted as it relaxed, so it was relaxed again with Hf23–H262, Hf32–H263 and Hf27–H262 held apart, at about a learned potential's distance. It is no minimum, and energies that count from it depend on that distance.", "In HSE06 and r²SCAN the program warned that the band's barrier is doubtful.", "In HSE06 and r²SCAN no point of the path is higher than its start, which stands for the top."], "conventions": "The reaction energy is the end's less the start's. Each is this route's own local minimum, with the reactants or the products side by side, and their lowest form can lie well under it. Atoms keep their numbers in the clean stack, but for added ones and the site's own H, which follow those, and z runs across the layers. Each near atom is given in one periodic image, so a bond may cross the cell's edge. An IAO charge is an atom's charge in our DFT code's intrinsic atomic orbitals.", "bonds_in_HSE06": {"broken": ["Hf32–H262"], "formed": ["Hf27–H262", "Hf32–H263"]}, "barrier_eV": {"HSE06": 0.0, "HISS": 0.0, "r²SCAN": 0.0, "r²SCAN+rVV10": 0.0, "RPBE": 0.0}, "reverse_barrier_eV": {"HSE06": 0.84, "HISS": 0.92, "r²SCAN": 0.86, "r²SCAN+rVV10": 0.88, "RPBE": 0.74}, "reaction_energy_eV": {"HSE06": -0.84, "HISS": -0.92, "r²SCAN": -0.86, "r²SCAN+rVV10": -0.88, "RPBE": -0.74}, "eV over the neutral site alone and H₂ in the gas": {"start": {"HSE06": -0.37, "HISS": -0.42, "r²SCAN": -0.47, "r²SCAN+rVV10": -0.56, "RPBE": -0.01}, "top": {"HSE06": -0.37, "HISS": -0.42, "r²SCAN": -0.47, "r²SCAN+rVV10": -0.56, "RPBE": -0.01}, "end": {"HSE06": -1.21, "HISS": -1.34, "r²SCAN": -1.34, "r²SCAN+rVV10": -1.44, "RPBE": -0.75}}, "agreement_of_the_functionals": {"spread_of_the_barrier": "0.00 eV, where HSE06's barrier is 0.00 eV", "all_give_the_reaction_energy_one_sign": true}, "paths": {"HSE06": {"distance_along_it_angstrom": [0.0, 0.32, 0.73, 1.06, 1.38, 1.58, 1.93], "uncorrected_energy_eV": [0.0, -0.47, -0.73, -0.83, -0.84, -0.79, -0.84], "lengths_angstrom": {"Hf23–H262": [2.27, 2.12, 2.06, 2.0, 1.97, 1.95, 1.98], "Hf27–H262": [2.52, 2.25, 2.03, 1.98, 1.95, 1.94, 1.96], "Hf32–H262": [2.04, 2.2, 2.46, 2.68, 2.91, 3.0, 2.83], "Hf32–H263": [2.51, 2.37, 2.18, 2.08, 2.03, 1.99, 2.05]}}, "r²SCAN": {"distance_along_it_angstrom": [0.0, 0.47, 0.98, 1.42, 1.89, 2.12, 2.57], "uncorrected_energy_eV": [0.0, -0.6, -0.84, -0.85, -0.65, -0.78, -0.87], "lengths_angstrom": {"Hf23–H262": [2.27, 2.09, 2.0, 1.96, 1.94, 1.95, 1.97], "Hf27–H262": [2.52, 2.14, 1.98, 1.94, 1.92, 1.93, 1.95], "Hf32–H262": [2.03, 2.29, 2.64, 2.94, 3.05, 3.03, 2.83], "Hf32–H263": [2.51, 2.3, 2.09, 2.01, 1.92, 1.96, 2.04], "H262–H263": [2.02, 1.89, 1.89, 1.93, 1.83, 1.9, 1.93]}}}, "hydrogen's_vibrations_in_r²SCAN": {"moving_atoms_with_all_others_held": ["H262", "H263"], "harmonic_modes_per_cm": {"start": [697, 947, 1050, 1194, 1254, 1398], "top": [697, 947, 1050, 1194, 1254, 1398], "end": [721, 905, 992, 1233, 1407, 1722], "H₂ in the gas": [4437]}, "zero_point_energy_to_add_eV": {"barrier": {"H": 0.0, "D": 0.0}, "top_over_H₂_in_the_gas": {"H": 0.13, "D": 0.09}, "reverse_barrier": {"H": -0.027, "D": -0.019}, "reaction_energy": {"H": 0.027, "D": 0.019}}}, "electrons_in_HSE06": {"gap of orthorhombic HfO₂, eV": 6.03, "start": {"iao_charges": {"H262": -0.32, "H263": -0.26, "Hf23": 1.46, "Hf32": 1.48, "Hf27": 1.52}, "localised orbitals over the valence edge of orthorhombic HfO₂": [{"eV": 1.24, "spin": "both", "filling": 1.0, "largest_shares": {"H263": 0.25, "H262": 0.24, "O94": 0.08, "O52": 0.05}}, {"eV": 5.89, "spin": "both", "filling": 0.0, "largest_shares": {"Hf23": 0.23, "H262": 0.07, "Hf12": 0.05, "Hf27": 0.05}}]}, "top": {"iao_charges": {"H262": -0.32, "H263": -0.26, "Hf23": 1.46, "Hf32": 1.48, "Hf27": 1.52}, "localised orbitals over the valence edge of orthorhombic HfO₂": [{"eV": 1.24, "spin": "both", "filling": 1.0, "largest_shares": {"H263": 0.25, "H262": 0.24, "O94": 0.08, "O52": 0.05}}, {"eV": 5.89, "spin": "both", "filling": 0.0, "largest_shares": {"Hf23": 0.23, "H262": 0.07, "Hf12": 0.05, "Hf27": 0.05}}]}, "end": {"iao_charges": {"H262": -0.3, "H263": -0.27, "Hf23": 1.45, "Hf32": 1.48, "Hf27": 1.48}, "localised orbitals over the valence edge of orthorhombic HfO₂": [{"eV": 0.84, "spin": "both", "filling": 1.0, "largest_shares": {"H262": 0.26, "H263": 0.22, "O90": 0.08, "O54": 0.05}}, {"eV": 6.01, "spin": "both", "filling": 0.0, "largest_shares": {"Hf23": 0.22, "H263": 0.05, "Hf12": 0.05, "H262": 0.04}}]}}, "ends_in_HSE06": {"start": [{"atom": "H262", "bonds_angstrom": {"Hf32": 2.042, "Hf23": 2.27}, "bond_angles_degrees": [119.0]}, {"atom": "H263", "bonds_angstrom": {"Hf23": 2.035, "Hf28": 2.039}, "bond_angles_degrees": [114.4]}, {"atom": "Hf23", "bonds_angstrom": {"H263": 2.035, "O70": 2.101, "O52": 2.102, "O86": 2.117, "O76": 2.127, "O62": 2.176, "H262": 2.27, "O73": 2.606}}, {"atom": "Hf32", "bonds_angstrom": {"O94": 2.014, "H262": 2.042, "O107": 2.127, "O77": 2.135, "O90": 2.144, "O120": 2.206, "O66": 2.259}}, {"atom": "Hf27", "bonds_angstrom": {"O54": 2.011, "O67": 2.056, "O78": 2.088, "O69": 2.132, "O77": 2.176, "O81": 2.189}}], "end": [{"atom": "H262", "bonds_angstrom": {"Hf27": 1.96, "Hf23": 1.979}, "bond_angles_degrees": [144.4]}, {"atom": "H263", "bonds_angstrom": {"Hf32": 2.049, "Hf23": 2.078, "Hf28": 2.215}, "bond_angles_degrees": [100.2, 112.1, 126.8]}, {"atom": "Hf23", "bonds_angstrom": {"H262": 1.979, "H263": 2.078, "O70": 2.125, "O86": 2.132, "O62": 2.155, "O52": 2.16, "O76": 2.209, "O73": 2.338}}, {"atom": "Hf32", "bonds_angstrom": {"O94": 1.992, "H263": 2.049, "O107": 2.074, "O77": 2.127, "O90": 2.181, "O66": 2.212, "O120": 2.236}}, {"atom": "Hf27", "bonds_angstrom": {"H262": 1.96, "O54": 2.016, "O67": 2.102, "O69": 2.139, "O81": 2.152, "O78": 2.165, "O77": 2.203}}]}, "near_atoms_in_HSE06_angstrom": {"start": {"H263": [0.0, 0.0, 0.0], "H262": [-0.03, 1.67, 1.15], "Hf23": [-1.66, 1.13, -0.34], "Hf28": [-0.36, -2.0, 0.13], "O52": [-1.8, -0.9, -0.84], "O74": [1.1, -1.42, -1.51], "O90": [-0.98, -1.04, 1.94], "O66": [1.48, -1.55, 1.24], "O86": [-0.36, 1.49, -1.97], "Hf32": [0.69, 0.23, 2.4], "O69": [2.23, 0.89, -1.32], "O77": [2.4, 0.81, 1.25], "Hf21": [2.83, -0.88, -0.25], "Hf12": [0.85, 0.12, -2.9], "Hf27": [2.05, 2.55, 0.0], "O70": [-3.06, 0.67, 1.16], "O94": [-0.53, 1.6, 3.23], "O76": [-3.46, 0.82, -1.43], "O73": [-1.99, 3.04, 1.4], "O62": [-2.23, 3.02, -1.25], "O54": [0.77, 3.85, -0.85], "O107": [1.05, -1.24, 3.89], "O81": [1.35, 3.62, 1.78], "O120": [2.17, 0.99, 3.85], "Hf38": [-0.49, 3.68, 2.72], "O78": [3.38, 3.14, -1.49], "O128": [-1.59, -0.68, 4.54], "O67": [3.73, 2.99, 1.09]}, "top, those over 0.1 Å from the start": {}, "end, those over 0.1 Å from the start": {"H263": [-0.03, 0.13, 0.48], "H262": [0.09, 2.07, 0.46], "Hf23": [-1.59, 1.29, -0.24], "O52": [-1.66, -0.79, -0.81], "O90": [-0.98, -1.26, 2.03], "Hf32": [0.69, 0.1, 2.41], "Hf27": [1.94, 2.54, 0.01], "O94": [-0.55, 1.54, 3.02], "O73": [-1.98, 2.98, 1.33], "O54": [0.83, 3.94, -0.93]}}, "run_times": ["r²SCAN relaxation in our DFT code (261 atoms): 95 s on 16 vCPUs (AMD EPYC).", "r²SCAN single point with a search for lower states in our DFT code, 4 runs (260 to 262 atoms): 261 to 754 s each on 16 vCPUs (AMD EPYC, Intel Xeon).", "sketches of the reaction's routes from a model of springs: 5 s on 2 vCPUs (AMD EPYC).", "searches for saddles and their ends with a learned potential, and not DFT (262 atoms): 12 s on one shared H100.", "search of the reaction's routes with the learned potential PET-MAD (262 atoms): 1,306 s on 16 vCPUs (Intel Xeon).", "r²SCAN single point in our DFT code (262 atoms): 83 s on 16 vCPUs (AMD EPYC).", "r²SCAN relaxation of a reaction's end in our DFT code, 4 runs (260 to 262 atoms): 137 to 601 s each on 16 vCPUs (AMD EPYC, Intel Xeon, Intel Xeon 6975P-C).", "r²SCAN elastic band in our DFT code (262 atoms): 468 s on 32 vCPUs (AMD EPYC).", "HSE06 relaxation in our DFT code (261 atoms): 481 s on 32 vCPUs (AMD EPYC).", "HSE06 single point with a search for lower states in our DFT code (261 atoms): 63 s on one H200.", "HSE06 relaxation of a reaction's end in our DFT code, 3 runs (262 atoms): 302 to 1,248 s each on 32 vCPUs (AMD EPYC, Intel Xeon).", "HSE06 elastic band in our DFT code (262 atoms): 64 s on one H100.", "HSE06 single point with a search for lower states in our DFT code, 3 runs (260 to 262 atoms): 61 to 64 s each on one H100.", "HSE06 relaxation of a reaction's end in our DFT code (260 atoms): 21 s on one H100.", "HISS single point with a search for lower states in our DFT code, 3 runs (260 to 262 atoms): 76 to 84 s each on one H100.", "HISS single point with a search for lower states in our DFT code (261 atoms): 75 s on one H200.", "RPBE single point with a search for lower states in our DFT code, 3 runs (260 to 262 atoms): 177 to 408 s each on 16 vCPUs (AMD EPYC).", "RPBE single point with a search for lower states in our DFT code (261 atoms): 12 s on one H100.", "r²SCAN+rVV10 single point with a search for lower states in our DFT code, 3 runs (260 to 262 atoms): 299 to 1,779 s each on 16 vCPUs (Intel Xeon).", "r²SCAN+rVV10 single point with a search for lower states in our DFT code (261 atoms): 14 s on one H100.", "r²SCAN displacements of hydrogen in our DFT code, 2 runs (262 atoms): 487 to 1,532 s each on 16 vCPUs (AMD EPYC, Intel Xeon)."]}